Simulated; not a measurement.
{"formula": "Cu2HgSnTe2S2", "space_group": "Fmm2", "property": "lattice thermal conductivity", "of": {"temperature_K": 300}, "method": {"name": "the phonons' Boltzmann equation with three-phonon, four-phonon and isotope scattering but none by electrons, and wave-like tunnelling between branches, on forces from r²SCAN+rVV10", "program": "The DFT code, phono3py 4.13 and FourPhonon 1.3, with our own scripts for the force constants", "known_error": "In our test of r²SCAN near 300 K on 7 crystals with such strongly damped phonons, it was typically a factor of 1.4 from the measured value, and mostly too low. None of those was a metal or a magnet, or held hydrogen."}, "notes": ["Te and S are ordered here on sites with like surroundings, over which a real sample may mix them at random. The conductivity is the ordered model's. Scattering by disorder is left out, so the disordered alloy's may be several times lower, above all where it mixes unlike masses.", "The conductivity is a mean over directions, for the perfect lattice as it is at 0 K, whether or not that survives to this temperature.", "The force constants were fitted to the forces in 178 randomly displaced supercells, without the long-range forces of Born charges, which need a gap.", "The strongest bonds set the cubic forces' share, which says little of a loosely held atom.", "The carriers' medians are weighted by the heat that each mode carries, and that of the free path needn't be the product of the other two. These medians follow whichever modes still carry the heat, so more scattering can raise them.", "Branches are counted from the lowest at each wavevector.", "The phonons' mesh has 1,620 wavevectors, and a listed mode's share of the heat is that of all its equivalent wavevectors together. The modes nearest Γ also stand for the longer waves that the mesh misses, so their shares, and those of the lowest frequencies, depend on the mesh. The four-phonon rates are sampled at random, so the lifetime and share of a mode that is scattered mostly that way can be far off.", "Tunnelling between branches is in the conductivity, and is left out of the shares of the heat and of the medians.", "The heat capacity and the diffusivity too are the vibrations' alone.", "The supercells' electrons are smeared by 0.2 eV, which weakens any anomaly that comes from the Fermi surface.", "Wavevectors q are in the reciprocal axes of the conventional cell.", "The values leave out spin–orbit coupling.", "The remaining notes are on the crystal's structure and ground state.", "r²SCAN+rVV10 puts Cu's and Ag's filled d levels too high, so such a compound's gap is typically 0.6 to 1.1 eV too narrow, and can close."], "caution": "Some of these results are doubtful; see the notes after them.", "structure": {"cell": {"a": 8.352, "b": 8.325, "c": 11.6}, "sites": [["Cu", "8b", 0.25, 0.25, 0], ["Hg", "4a", 0, 0, 0.2145], ["Sn", "4a", 0, 0, 0.7156], ["Te", "8d", 0.2477, 0, 0.8709], ["S", "8c", 0, 0.2385, 0.5868]], "relaxed_in": "r²SCAN+rVV10", "starting_structure": "a calculated one from the Open Quantum Materials Database"}, "values": {"conductivity_W_per_m_K": 1.0, "conductivity_by_axis_W_per_m_K": {"a": 1.2, "b": 1.1, "c": 0.76}, "isotopically_pure_conductivity_W_per_m_K": 1.0, "conductivity_in_100_nm_grains_W_per_m_K": 0.76, "conductivity_by_axis_within_one_100_nm_grain_W_per_m_K": {"a": 0.89, "b": 0.88, "c": 0.5}, "frequency_below_which_heat_is_carried_in_100_nm_grains_cm-1": {"50%": 41, "90%": 97}, "percent_of_heat_by_the_lowest_three_branches_in_100_nm_grains": 45, "lattice_thermal_diffusivity_mm2_per_s": 0.66, "isochoric_heat_capacity_MJ_per_m3_K": 1.56, "heat_carriers": {"median_free_path_nm": 9.6, "median_speed_km_per_s": 1.4, "median_lifetime_ps": 8.1, "percent_of_heat_capacity_that_carries_half_the_heat": 1.2}, "frequency_below_which_heat_is_carried_cm-1": {"50%": 27, "90%": 90}, "percent_of_heat_by_frequency_cm-1": {"0 to 20": 40, "20 to 40": 21, "40 to 60": 15, "60 to 80": 9, "80 to 100": 8, "100 to 120": 3, "over 120": 3}, "percent_of_heat_by_branch": {"1": 19, "2": 33, "3": 8, "4": 8, "5": 4, "6": 4, "7 to 24": 24}, "modes_that_carry_the_most_heat": [{"branch": 2, "at": "q = (1/9, 0, 0)", "equivalent_wavevectors": 2, "frequency_cm-1": 9, "speed_km_per_s": 2.0, "lifetime_ps": 310, "percent_of_heat": 5.8}, {"branch": 2, "at": "q = (1/9, 1/9, 0)", "equivalent_wavevectors": 4, "frequency_cm-1": 14, "speed_km_per_s": 2.0, "lifetime_ps": 110, "percent_of_heat": 3.6}, {"branch": 2, "at": "q = (1/9, 0, 1/5)", "equivalent_wavevectors": 4, "frequency_cm-1": 12, "speed_km_per_s": 1.6, "lifetime_ps": 130, "percent_of_heat": 3.2}, {"branch": 2, "at": "q = (0, 0, 1/5)", "equivalent_wavevectors": 2, "frequency_cm-1": 12, "speed_km_per_s": 1.9, "lifetime_ps": 130, "percent_of_heat": 2.9}, {"branch": 1, "at": "q = (0, 1/9, 0)", "equivalent_wavevectors": 2, "frequency_cm-1": 6, "speed_km_per_s": 1.4, "lifetime_ps": 330, "percent_of_heat": 2.8}, {"branch": 2, "at": "q = (0, 1/9, 1/5)", "equivalent_wavevectors": 4, "frequency_cm-1": 13, "speed_km_per_s": 1.7, "lifetime_ps": 91, "percent_of_heat": 2.4}, {"branch": 3, "at": "q = (0, 0, 1/5)", "equivalent_wavevectors": 2, "frequency_cm-1": 20, "speed_km_per_s": 3.4, "lifetime_ps": 31, "percent_of_heat": 2.1}, {"branch": 1, "at": "q = (1/9, 0, 0)", "equivalent_wavevectors": 2, "frequency_cm-1": 6, "speed_km_per_s": 1.3, "lifetime_ps": 240, "percent_of_heat": 1.8}], "heat_capacity_weighted_anharmonic_linewidth_percent_of_frequency": 4.6, "cubic_forces_at_classical_thermal_displacements_percent_of_harmonic": 24, "four_phonon_percent_of_heat_carrying_phonons_scattering": 30, "tunnelling_percent_of_conductivity": 8}, "ground_state": {"method": "r²SCAN+rVV10", "program": "dft", "energy_above_hull_meV_per_atom": 78, "magnetic_order": "none"}, "notes_on_the_results": {"notes": ["In r²SCAN+rVV10 the crystal has no gap, or one of under 0.1 eV. Heat that electrons carry, which is most of a good metal's, is left out, and so is their scattering of phonons. In our test, InAs, InSb and black phosphorus, whose calculated gaps are under 0.1 eV, came within 13% of their measured conductivities. Cu, TiC and θ-TaN came within 15% of the lattice's part in published calculations that have that scattering, but W was 4 times as high. Al was about 2 to 3.5 times as high as published even without it. TiN, HfN, TaC and NbC, which were checked for their high values, were 4 to 9 times as high as published lattice parts.", "The conductivity would be 57% higher without four-phonon scattering, and 2% lower in the relaxation-time approximation.", "Our own correction for the longest sound waves, which phono3py's mesh samples poorly, gives 11% of the conductivity.", "The grains' walls are taken to scatter every phonon. The conductivity in grains includes 0.08 W/(m K) of tunnelling, which was calculated again with the walls' scattering added to the modes' widths. The values by axis within one grain include tunnelling.", "Tunnelling isn't calculated again for the mean values without four-phonon scattering and with one isotope of each element, but is held at 0.08 W/(m K).", "By the fitted force constants, the lowest optical mode at Γ is 29 cm⁻¹, moving the atoms mostly along b, with 57% of its kinetic energy on Hg, 25% on Te and 16% on Cu; and the lowest mode of the waves that double the cell, at the zone-boundary point q = (0, 0, 1), is 14 cm⁻¹, moving the atoms mostly along b, with 57% of its kinetic energy on Hg, 21% on Te and 14% on Cu. Under 40 cm⁻¹ the fit can be off by tens of cm⁻¹, and can hide a weak instability. A mode can be low because its atoms are heavy, so these shares needn't show which atom is held most loosely.", "At 300 K its phonons are strongly damped. Heat then also shifts their frequencies, which is left out, and can change the value by a third or more.", "A separate calculation of its harmonic spectrum, by frozen waves, found no imaginary mode at its own wavevectors."]}, "run_times": {"this_property": ["Drawing of randomly displaced supercells: 1 s on 4 vCPUs (AMD EPYC).", "r²SCAN+rVV10 single point, 182 runs: from 15 s (24 atoms, 36 k-points) to 84 s (32 atoms, 40 k-points) on 16 vCPUs, summing to 80 min.", "phono3py and FourPhonon, phonon Boltzmann transport with three-phonon scattering and randomly sampled four-phonon processes, after a fit of force constants to given forces (8 atoms, 1,620 three-phonon q-points): 4.2 min on 16 vCPUs (AMD EPYC).", "Together these used 22 vCPU-hours."]}}